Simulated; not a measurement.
{"formula": "Sr2AgAuSb2", "space_group": "P-6m2", "property": "orbital make-up of the electronic states", "method": {"name": "r²SCAN+rVV10, with Löwdin's projections of the states", "program": "our DFT code", "known_error": "In our tests on 61 crystals, our DFT code and VASP agreed within 0.05 eV on a centre and 1 point on a share nine times in ten, but another choice of orbitals often changes a share by 10 to 60% of itself, and typically moves a centre by 0.1 eV, or by 0.3 for an early metal's d and 0.7 for a metal's p."}, "notes": ["Our DFT code projects the states on free atoms' orbitals, made orthogonal by Löwdin's method, and our own script averages over energy, so counts and shares are approximate.", "A shell's centre is the mean energy of the middle 80% of its filled states, over all its element's atoms, and its marks are the means around their 10% and 90% points. Its count includes its share of the bonds, so a formally empty shell has one too.", "Energies are from the Fermi level, and states are counted down to −12 eV, or −17 for Sb 5s and Sb 5p. A shell may have gaps between its marks, so its centre is a mean and needn't be a level. Weight in a distant band can pull a mark far out, and the centre too.", "Densities of states are of both spins, and are converged to about 5%, except beside narrow peaks and in dips. Those at the Fermi level are averaged over about 0.1 eV, so beside a steep edge they take in its tail.", "The rest of the states lies in shells that aren't named, such as most elements' outer s, or in no orbital, as between the atoms. Most metals' empty p shells aren't projected on, so their neighbours' counts and shares take in part of that weight.", "The empty d shell of Sr is projected on for the shares, and not for the counts.", "The d shell of Sr is wide enough to take in part of the neighbours' states, so its weight at the Fermi level can be too high.", "These states are calculated without spin–orbit coupling, which would split Au 5d and Sb 5p."], "values": {"filled_shells": {"Ag 4d": {"electrons_per_atom": 9.9, "centre_eV": -5.55, "lower_mark_eV": -6.0, "upper_mark_eV": -4.6}, "Au 5d": {"electrons_per_atom": 9.8, "centre_eV": -5.27, "lower_mark_eV": -6.2, "upper_mark_eV": -4.1}, "Sb 5s": {"electrons_per_atom": 1.7, "centre_eV": -9.99, "lower_mark_eV": -10.7, "upper_mark_eV": -5.7}, "Sb 5p": {"electrons_per_atom": 4.5, "centre_eV": -2.91, "lower_mark_eV": -6.0, "upper_mark_eV": -1.4}}, "states_at_the_fermi_level_per_eV_per_atom": 0.014, "mean_states_per_eV_per_atom_in_ranges_from_the_fermi_level": {"−1.5 to 0 eV": 0.18, "−0.3 to 0 eV": 0.018, "0 to 0.3 eV": 0.018, "0 to 1.5 eV": 0.42}, "shares_at_the_fermi_level_percent": {"Sb 5p": 61, "Sr 4d": 11, "Au 5d": 8, "Ag 4d": 5, "Sb 5s": 3, "the rest": 12}, "states_at_the_fermi_level_per_eV_per_atom_of_its_element": {"Sr 4d": 0.005, "Ag 4d": 0.004, "Au 5d": 0.007, "Sb 5s": 0.001, "Sb 5p": 0.026}}, "structure": {"cell": {"a": 4.728, "c": 8.628}, "sites": [["Sr", "2g", 0, 0, 0.251], ["Ag", "1c", "1/3", "2/3", 0], ["Au", "1f", "2/3", "1/3", 0.5], ["Sb", "1d", "1/3", "2/3", 0.5], ["Sb", "1e", "2/3", "1/3", 0]], "relaxed_in": "r²SCAN+rVV10", "starting_structure": "a calculated one from the Open Quantum Materials Database"}, "ground_state": {"method": "r²SCAN+rVV10", "program": "our DFT code", "energy_above_hull_meV_per_atom": 1, "magnetic_order": "none"}, "notes_on_the_results": {"notes": ["Within 1.5 eV of the Fermi level the density of states, per eV and atom and averaged over about 0.1 eV, is highest (1.30) at the lower end of that range. Within 1.5 eV of the Fermi level it is lowest (0.009) at +0.05 eV."]}, "run_times": {"this_property": ["Our DFT code, r²SCAN+rVV10 single point with density of states, 2 runs (6 atoms, 324 k-points, 2,048-point k-mesh for the density of states): 15 to 20 s each on 16 vCPUs (AMD EPYC).", "Of these, the runs added for the analysis of the shells (methods run: r²SCAN+rVV10) used 5.3 vCPU-minutes.", "Of these, the runs added for the analysis of the Fermi level (methods run: r²SCAN+rVV10) used 4.0 vCPU-minutes.", "A calculation may also rest on runs that weren't added for it."]}}